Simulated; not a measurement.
{"formula": "Ni8In2As", "space_group": "P4/mmm", "property": "relaxed structure and formation energy", "method": {"name": "r²SCAN", "program": "dft", "known_error": "On magnetic metals in our tests, it missed measured formation enthalpies by 0.08 eV per atom and volumes by 2% on average. Its competing phases and elements may have used any of our builds. Put on one zero, their energies agreed within 0.13 meV per atom in nine of ten, but about one magnetic run in fifty ended in another state."}, "notes": ["A learned potential took the relaxation's first steps, and DFT finished it. No distortion of lower symmetry was looked for, except any that an order of spins or orbitals brings, so the crystal may be unstable against one.", "The hull is built from a list of measured and predicted phases of these elements, in the same method. Most of those were relaxed by a learned potential and then loosely by DFT, which in a few left the potential's cell as it was.", "In our tests the cohesive energies of 22 transition metals missed by 0.4 eV per atom on average, and a compound carries its elements' errors in proportion.", "The states at the Fermi level are averaged over about 0.1 eV.", "A label such as Ni1 counts that element's sites, in the structure's order.", "Our list of phases has no other structure of this formula, so none was compared."], "caution": "Some of these results are doubtful; see the notes after them.", "values": {"formation_energy_eV_per_atom": -0.117, "energy_above_hull_meV_per_atom": 33, "cohesive_energy_eV_per_atom": 4.2, "band_gap_eV": 0.0, "states_at_fermi_level_per_eV_per_atom": 0.63, "unenhanced_sommerfeld_coefficient_mJ_per_K2_per_mol_of_atoms": 1.49, "density_g_per_cm3": 9.18, "volume_Å3_per_atom": 12.73, "magnetic_order": "ferromagnetic", "kind_of_order_is_decided_in_this_method": false, "net_moment_μB_per_formula_unit": 0.53, "dimensions_of_bonding": 3, "is_polar": false, "nearest_neighbours_Å": {"Ni–As": 2.31, "Ni–Ni": 2.58, "Ni–In": 2.62}, "neighbours": {"Ni1": "8 Ni (4 at 2.58 and 4 at 2.63 Å) and 4 In at 2.62 Å [cuboctahedron]", "Ni2": "8 Ni (4 at 2.58 and 4 at 2.66 Å) and 4 In at 2.63 Å [cuboctahedron]", "Ni3": "2 As at 2.31 Å (107° apart), 2 In at 2.62 Å and 7 Ni (4 at 2.63, 2 at 2.66 and 1 at 2.75 Å)", "In": "12 Ni (8 at 2.62 and 4 at 2.63 Å) [cuboctahedron]", "As": "8 Ni at 2.31 Å [AsNi₈ cube]"}, "shortest_distances_of_other_pairs_Å": {"In–In": 3.7}, "lowest_mixture_of_other_formulas": [{"formula": "NiIn", "space_group": "P6/mmm", "share_of_atoms": 0.364, "formation_energy_eV_per_atom": -0.222, "structure_is_from": "the Materials Project"}, {"formula": "Ni", "share_of_atoms": 0.327}, {"formula": "Ni12As5", "space_group": "I4/m", "share_of_atoms": 0.309, "formation_energy_eV_per_atom": -0.224, "structure_is_by_analogy": true}], "energy_above_that_mixture_meV_per_atom": 33}, "structure": {"cell": {"a": 3.715, "c": 10.147}, "sites": [["Ni", "2e", 0, 0.5, 0.5], ["Ni", "2g", 0, 0, 0.3231], ["Ni", "4i", 0, 0.5, 0.1357], ["In", "2h", 0.5, 0.5, 0.3176], ["As", "1a", 0, 0, 0]], "relaxed_in": "r²SCAN", "before_relaxation": {"source": "a guess, made by putting other elements into another crystal's structure, and relaxing or resizing it with learned potentials", "space_group": "P4/mmm", "cell": {"a": 3.698, "c": 10.256}, "sites": [["Ni", "2e", 0, 0.5, 0.5], ["Ni", "2g", 0, 0, 0.3234], ["Ni", "4i", 0, 0.5, 0.1361], ["In", "2h", 0.5, 0.5, 0.3179], ["As", "1a", 0, 0, 0]]}}, "notes_on_the_results": {"notes": ["The formation energy is relative to ferromagnetic fcc Ni, tetragonal In and black As (not its usual form).", "The relaxed crystal is itself among the listed phases, one built by analogy with a form of Pt₈In₂As.", "The magnetic order is undecided, since the lowest states are too close to rank with confidence. DFT often gives a metal weak moments that the real one lacks, so this one's may not be real."]}, "run_times": {"relaxation_and_ground_state": ["The learned potential PET-OMat, first guess at the structure, which DFT may not use (11 atoms): 9 s on 4 vCPUs (AMD EPYC).", "r²SCAN single point, 4 runs (11 atoms): from 8 s (256 k-points, light settings) to 30 s (256 k-points, spin-polarised, light settings) on 4 vCPUs (AMD EPYC), summing to 64 s.", "r²SCAN single point, 11 runs (spin-polarised): from 13 s (11 atoms, 600 k-points) to 71 s (44 atoms, 64 k-points, light settings) on 16 vCPUs (AMD EPYC), summing to 6.1 min.", "r²SCAN relaxation (11 atoms, 256 k-points, spin-polarised, 5 steps): 17 s on 16 vCPUs (AMD EPYC).", "r²SCAN single point with band energies (11 atoms, 784 k-points, bands at 164 k-points, spin-polarised): 25 s on 16 vCPUs (AMD EPYC).", "Together these used 1.9 vCPU-hours."]}}